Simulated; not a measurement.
{"formula": "Sr2ZnCoO2Se2", "space_group": "P3m1", "property": "phonon spectrum", "method": {"name": "harmonic phonons by finite displacements in r²SCAN", "program": "The DFT code for the forces and phonopy 4.13 for the interpolation, with our own scripts for the force constants and sums", "known_error": "In our tests of r²SCAN on magnetic insulators, mostly with a U, the highest optical frequency at Γ, without any longitudinal shift, was typically 1% from the measured one and at worst 35% (17 crystals), and the entropy, which lacks the spins' part, up to 22% too low (4)."}, "notes": ["The force constants are from frozen waves at 8 distinct wavevectors, on a superlattice that is at least 8 Å across.", "In its magnetic state the force constants repeat in a cell 2 times the primitive one, in which modes are counted.", "The LO–TO splitting is from Born charges and ε∞ found by perturbation theory with PBEsol+U, on the crystal as relaxed in PBEsol+U, with a U of 3.32 eV on Co, so the longitudinal modes and the highest frequency are less sure than the rest.", "The modes are counted in a larger cell than the crystal's primitive one, and each wave holds several of the crystal's own. So Γ, the zone's boundary and a wave that doubles the cell are here the larger cell's, and no frequency counts as the crystal's value at one of those.", "On a superlattice under 10 Å across the displacements may be off by 5% or more, since it has few of the long waves on which they rest.", "The sums over the modes are given whether or not the crystal survives to each temperature, and leave out anharmonicity, thermal expansion and the spins' part.", "An instability between the calculated wavevectors could be missed, as could a weak one to a uniform strain.", "The Debye temperature is that of a Debye spectrum with the same mean frequency, and can lie far from the usual one, which rests on the sound waves.", "The dispersion's lines are in the reciprocal axes of the conventional cell, and run from Γ up to the wave that doubles the cell in which modes are counted, so each point also has the modes that are folded onto it. A point with * is interpolated, which is least sure for the lowest branches, and can make a real mode imaginary. At ζ = 0 the longitudinal modes have their shift for that direction. On a superlattice under 10 Å across, a low mode with * can be off by half or more, as one was in our test of HfVGe. The moments make some equivalent directions unlike. Each line is only one of those, and its indices don't say which.", "Wavevectors q are in the reciprocal axes of the conventional cell.", "The remaining notes are on the crystal's structure and ground state.", "r²SCAN can choose the wrong magnetic order, or give one to a crystal that really has none.", "r²SCAN puts the magnetic metals Cr, Fe and Co too low in energy beside many of their compounds, so this crystal's energy above the hull may be too high."], "caution": "The crystal's structure or ground state is in some doubt; see the notes after the results.", "structure": {"cell": {"a": 4.018, "c": 11.644}, "sites": [["Sr", "1a", 0, 0, 0], ["Sr", "1b", "1/3", "2/3", 0.4921], ["Zn", "1c", "2/3", "1/3", 0.7158], ["Co", "1c", "2/3", "1/3", 0.2189], ["O", "1c", "2/3", "1/3", 0.0601], ["O", "1c", "2/3", "1/3", 0.5542], ["Se", "1a", 0, 0, 0.2899], ["Se", "1b", "1/3", "2/3", 0.7971]], "relaxed_in": "r²SCAN", "starting_structure": "a calculated one from the Open Quantum Materials Database"}, "values": {"has_imaginary_modes": false, "highest_frequency_cm-1": 635, "dispersion_in_the_larger_cell_cm-1": {"(ζ, 0, 0)": {"ζ = 0": [0, 0, 0, 57, 58, 65, 74, 75, 75, 75, 81, 94, 97, 100, 106, 109, 110, 119, 124, 130, 133, 137, 164, 167, 168, 179, 180, 186, 198, 201, 212, 213, 217, 218, 218, 228, 313, 322, 324, 330, 335, 374, 379, 384, 531, 536, 552, 626], "ζ = 1/4*": [47, 56, 62, 66, 72, 82, 87, 90, 93, 96, 99, 101, 103, 104, 120, 121, 128, 132, 136, 140, 143, 144, 158, 165, 168, 177, 180, 183, 194, 197, 206, 209, 211, 214, 216, 227, 315, 325, 330, 335, 364, 367, 373, 383, 531, 536, 541, 568], "ζ = 1/2": [65, 65, 74, 74, 75, 75, 81, 81, 105, 105, 109, 109, 110, 110, 119, 119, 130, 130, 133, 133, 167, 167, 169, 169, 180, 180, 186, 186, 200, 200, 208, 208, 217, 217, 218, 218, 313, 313, 324, 324, 374, 374, 384, 384, 531, 531, 538, 538]}, "(ζ, ζ, 0)": {"ζ = 0": [0, 0, 0, 57, 58, 65, 74, 75, 75, 75, 81, 94, 97, 100, 106, 109, 110, 119, 124, 130, 133, 137, 164, 167, 168, 179, 180, 186, 198, 201, 212, 213, 217, 218, 220, 226, 313, 322, 324, 329, 335, 374, 379, 384, 531, 536, 552, 626], "ζ = 1/3*": [62, 65, 71, 71, 75, 82, 86, 100, 103, 104, 108, 112, 115, 115, 117, 120, 120, 134, 143, 146, 152, 154, 162, 167, 169, 173, 183, 186, 193, 193, 206, 206, 211, 212, 214, 226, 316, 327, 332, 339, 360, 366, 370, 385, 528, 531, 538, 560], "ζ = 1/2": [65, 65, 74, 74, 75, 75, 81, 81, 105, 105, 109, 109, 110, 110, 119, 119, 130, 130, 133, 133, 167, 167, 169, 169, 180, 180, 186, 186, 200, 200, 208, 208, 217, 217, 218, 218, 313, 313, 324, 324, 374, 374, 384, 384, 531, 531, 538, 538]}, "(0, 0, ζ)": {"ζ = 0": [0, 0, 0, 57, 58, 65, 74, 75, 75, 75, 81, 94, 94, 100, 106, 109, 110, 119, 127, 130, 133, 164, 164, 167, 168, 172, 180, 186, 198, 202, 212, 213, 217, 217, 218, 224, 313, 322, 322, 324, 335, 335, 374, 384, 531, 536, 607, 634], "ζ = 1/4*": [18, 18, 30, 50, 50, 66, 74, 74, 80, 80, 83, 84, 92, 92, 106, 108, 111, 118, 130, 133, 140, 164, 164, 167, 168, 168, 178, 187, 198, 204, 212, 213, 216, 217, 217, 224, 313, 322, 322, 324, 335, 335, 375, 383, 531, 536, 608, 634], "ζ = 1/2": [35, 35, 35, 35, 58, 59, 67, 73, 74, 84, 86, 86, 89, 89, 106, 108, 113, 117, 130, 132, 155, 158, 164, 164, 167, 168, 176, 188, 199, 206, 211, 213, 216, 217, 217, 224, 313, 322, 322, 324, 335, 335, 378, 381, 531, 536, 610, 635]}}, "density_of_states": {"bin_width_cm-1": 40, "percent_of_modes": [1, 12, 19, 14, 15, 13, 0, 3, 6, 8, 0, 0, 0, 7, 1, 0]}, "mean_frequency_cm-1": 206, "mean_frequency_by_element_cm-1": {"Sr": 130, "Zn": 153, "Co": 185, "O": 381, "Se": 143}, "debye_temperature_of_the_mean_frequency_K": 395, "widest_gap_cm-1": 141, "branch_groups": [{"branches": 36, "range_cm-1": [0, 231], "kinetic_energy_percent": {"Se": 33, "Sr": 32, "Zn": 16, "Co": 16}}, {"branches": 8, "range_cm-1": [313, 387], "kinetic_energy_percent": {"O": 92}}, {"branches": 4, "range_cm-1": [528, 635], "kinetic_energy_percent": {"O": 85}}], "zero_point_energy_meV_per_atom": 38.3, "vibrational_free_energy_meV_per_atom": {"50 K": 38, "100 K": 34, "200 K": 16, "298 K": -12, "600 K": -139, "1000 K": -366}, "vibrational_entropy_J_per_K_mol_atoms": {"50 K": 3.5, "100 K": 10.9, "200 K": 23.0, "298 K": 31.6, "600 K": 48.0, "1000 K": 60.6}, "isochoric_heat_capacity_J_per_K_mol_atoms": {"50 K": 7.0, "100 K": 14.3, "200 K": 20.3, "298 K": 22.5, "600 K": 24.2, "1000 K": 24.7}, "isochoric_specific_heat_at_298_K_J_per_g_K": 0.367, "mean_on_site_force_constant_N_per_m": {"Sr": 109, "Zn": 127, "Co": 158, "O": 152, "Se": 109}, "rms_displacement_along_one_axis_at_298_K_Å": {"Sr": 0.098, "Zn": 0.108, "Co": 0.097, "O": 0.1, "Se": 0.094}, "rms_displacement_along_one_axis_at_0_K_Å": {"Sr": 0.043, "Zn": 0.048, "Co": 0.046, "O": 0.059, "Se": 0.043}, "rms_displacement_by_axis_at_298_K_Å": {"Sr": {"c": 0.112, "perpendicular to c": 0.091}, "Zn": {"c": 0.096, "perpendicular to c": 0.113}, "Co": {"c": 0.096, "perpendicular to c": 0.098}, "O": {"c": 0.097, "perpendicular to c": 0.102}, "Se": {"c": 0.099, "perpendicular to c": 0.092}}}, "ground_state": {"method": "r²SCAN", "program": "dft", "energy_above_hull_meV_per_atom": 15, "magnetic_order": "antiferromagnetic"}, "notes_on_the_results": {"notes": ["At Γ the optical modes are at 57, 58, 65, 74, 75, 75, 75, 81, 94, 94, 100, 106, 109, 110, 119, 124, 130, 133, 137, 164, 164, 167, 168, 180, 186, 198, 201, 212, 213, 217, 217, 218, 224, 313, 322, 322, 324, 335, 335, 374, 384, 531, 536, 552 and 626 cm⁻¹. That is without the field of a longitudinal wave, with which the highest is 634 cm⁻¹.", "On the zone's boundary, where a wave doubles the cell, the lowest mode at each point is 35 cm⁻¹ at q = (0, 0, 1/2), 50 cm⁻¹ at q = (1/4, 0, 0), 56 cm⁻¹ at q = (1/4, 0, 1/2), 65 cm⁻¹ at q = (1/2, 0, 0), 66 cm⁻¹ at q = (1/4, 1/4, 0), 67 cm⁻¹ at q = (1/2, 0, 1/2) and 70 cm⁻¹ at q = (1/4, 1/4, 1/2). The softest has 34% of its kinetic energy on Sr, 32% on Se and 24% on Zn, and moves the atoms mostly perpendicular to c.", "The forces are those of its calculated antiferromagnetic order at 0 K.", "The remaining notes are on the crystal's structure and ground state.", "A non-collinear magnetic order, of which none was calculated, is likely to be lower.", "In its magnetic order, a distortion shifts atoms by up to 0.01 Å, which is averaged out in the structure that is given.", "Without a U, the gap in r²SCAN of a compound with moments on an open d shell can be several times too narrow."]}, "run_times": {"this_property": ["r²SCAN single point, 219 runs (spin-polarised): from 40 s (32 atoms, 48 k-points) to 2.5 min (64 atoms, 24 k-points) on 16 vCPUs (AMD EPYC), summing to 5.5 h.", "PBEsol+U single point, 2 runs (32 atoms, 18 k-points, spin-polarised): 47 to 63 s each on 4 vCPUs (AMD EPYC).", "PBEsol+U single point (32 atoms, 60 k-points, spin-polarised): 52 s on 16 vCPUs (AMD EPYC).", "PBEsol+U search for the lowest filling of the orbitals (32 atoms, 9 k-points, spin-polarised, light settings): 50 s on 16 vCPUs (AMD EPYC).", "PBEsol+U relaxation (32 atoms, 18 k-points, spin-polarised, 6 steps): 54 s on 16 vCPUs (AMD EPYC).", "PBEsol+U single point with band energies, 2 runs (32 atoms, 60 k-points, spin-polarised): 55 s (bands at 12 k-points) and 94 s (bands at 48 k-points) on 16 vCPUs (AMD EPYC).", "PBEsol+U DFPT permittivity and Born charges with their ground state (32 atoms, 24 k-points, 80-point k-mesh for the density and further k-points of its own for the field's response, spin-polarised): 5.7 min on 32 vCPUs (AMD EPYC).", "phonopy, phonon spectrum and thermal properties from given force constants (16 atoms): 4 s on 4 vCPUs (AMD EPYC).", "phonopy, phonon density of states from given force constants (16 atoms): 2 s on 4 vCPUs (AMD EPYC).", "phonopy, phonon dispersion from given force constants (16 atoms): 2 s on 4 vCPUs (AMD EPYC).", "Together these used 92 vCPU-hours."]}}